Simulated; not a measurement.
{"series": "TiF3*, on the clean faces of conductors", "what_changes": "the face", "about": "These values are gathered from the members' own records, and the series may have further members that aren't given here. A pair of members is compared in the methods that have both. The methods disagree on it if two put it in opposite orders, each by more than any stated margin, and it's otherwise too close to tell if one is within that margin. Signs are counted likewise. A percentage is null where the mean size is within the margin. Agreement between methods doesn't show that they're right.", "quantities": [{"quantity": "the energy of TiF3(g) → TiF3*, in eV", "methods_and_checks": ["Plane-wave PAW DFT. rev-vdW-DF2 made the structures and vibrations, from starts that learned potentials proposed, and r²SCAN+rVV10, optB88-vdW and RPBE are single points on those structures. optB88-vdW is close kin to rev-vdW-DF2, so their agreement shows little, and RPBE has no dispersion, so it binds large fragments too weakly. A star marks what is adsorbed. Each fragment is alone in its cell on a clean face, where a film that grows is crowded and rough. Energies are electronic, with no zero-point energy unless they say so. Against 9 binding energies of H, O and small molecules on Ru, Rh and Ir, derived from measurements, the mean absolute error was 0.33 eV (29% of the mean size) in rev-vdW-DF2, 0.49 (43%) in r²SCAN+rVV10, 0.33 (29%) in optB88-vdW and 0.29 (25%) in RPBE. In rev-vdW-DF2, all of them were too strong. RPBE's error is mostly that of NH₃ and two alkanes, which it binds too weakly or not at all. In rev-vdW-DF2, 7 differences between them of over 0.2 eV (0.61 on average) were 25% off, and 100% had the right sign. So rev-vdW-DF2 missed our pass mark (0.2 eV and 25%, with differences under 50% off and 85% right in sign). Trends between faces are barely tested. No measured case had a halogen, a precursor or a large ligand, or was on Mo or a compound. In all 26 whole reactions that were checked against tabulated enthalpies (of metal halides, carbonyls and RuO₄), all four methods put the way from the gaseous precursor to the film too far uphill, by a mean 1.6 to 1.9 eV a molecule (47% to 57% of the mean size). Their spread doesn't show this error, and how it's shared among the steps is unknown."], "members": [{"member": "Al₃Ti(110)", "note": "It has a moment in r²SCAN+rVV10 that differs from rev-vdW-DF2's by over 2 μB, so that energy may include the slab's own magnetism.", "rev-vdW-DF2": -2.49, "r²SCAN+rVV10": -2.77, "optB88-vdW": -2.55, "RPBE": -1.56}, {"member": "C49-TiSi₂(021)", "note": "It moves an atom of the slab by 1.23 Å, so it doesn't simply lie on the face as that was cut.", "rev-vdW-DF2": -2.37, "r²SCAN+rVV10": -2.58, "optB88-vdW": -2.41, "RPBE": -1.24}, {"member": "C54-TiSi₂(111)", "rev-vdW-DF2": -1.77, "r²SCAN+rVV10": -1.78, "optB88-vdW": -1.79, "RPBE": -1.14}, {"member": "C54-TiSi₂(131)", "rev-vdW-DF2": -3.93, "r²SCAN+rVV10": -4.17, "optB88-vdW": -3.97, "RPBE": -3.05}, {"member": "TiN(100)", "rev-vdW-DF2": -2.68, "r²SCAN+rVV10": -2.93, "optB88-vdW": -2.79, "RPBE": -1.5}, {"member": "Ti₅Si₃(0001)", "note": "It has no spin in r²SCAN+rVV10, which would make the slab a stronger magnet. Its energy includes rev-vdW-DF2's change with spin less the clean slab's, of -0.01 eV. It had the program's warning on its electronic state: unconfirmed state.", "rev-vdW-DF2": -3.58, "r²SCAN+rVV10": -3.78, "optB88-vdW": -3.55, "RPBE": -2.45}, {"member": "γ-TiAl(110)", "note": "It has a moment, but r²SCAN+rVV10 would make the whole slab a magnet. So that method ran without spin, and its energy includes rev-vdW-DF2's change with spin, of -0.01 eV. It has a moment in RPBE that differs from rev-vdW-DF2's by over 2 μB, so that energy may include the slab's own magnetism.", "rev-vdW-DF2": -2.68, "r²SCAN+rVV10": -2.85, "optB88-vdW": -2.74, "RPBE": -1.83}], "agreement": {"margin": 0.05, "all methods but RPBE": {"on_each_member's_sign": {"agree": 7, "disagree": 0}, "on_each_pair's_order": {"agree": 20, "disagree": 0, "too_close_to_tell": 1}}, "all methods": {"on_each_member's_sign": {"agree": 7, "disagree": 0}, "on_each_pair's_order": {"agree": 19, "disagree": 2}}, "r²SCAN+rVV10 against rev-vdW-DF2": {"on_each_member's_sign": {"agree": 7, "disagree": 0}, "on_each_pair's_order": {"agree": 20, "disagree": 0, "too_close_to_tell": 1}, "mean_difference": -0.194, "mean_absolute_difference_as_percent_of_the_mean_size": 7.0, "mean_absolute_difference_in_changes_between_members_as_percent_of_their_mean_size": 11.1}, "optB88-vdW against rev-vdW-DF2": {"on_each_member's_sign": {"agree": 7, "disagree": 0}, "on_each_pair's_order": {"agree": 20, "disagree": 0, "too_close_to_tell": 1}, "mean_difference": -0.0429, "mean_absolute_difference_as_percent_of_the_mean_size": 1.8, "mean_absolute_difference_in_changes_between_members_as_percent_of_their_mean_size": 5.7}, "RPBE against rev-vdW-DF2": {"on_each_member's_sign": {"agree": 7, "disagree": 0}, "on_each_pair's_order": {"agree": 19, "disagree": 1, "too_close_to_tell": 1}, "mean_difference": 0.961, "mean_absolute_difference_as_percent_of_the_mean_size": 34.5, "mean_absolute_difference_in_changes_between_members_as_percent_of_their_mean_size": 27.1}}}]}